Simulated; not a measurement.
{"formula": "Ba2Gd2O5", "space_group": "P4mm", "property": "band gap and magnetic moments under pressure", "method": {"name": "r²SCAN, from cells of slightly less and more volume with the shape and atoms relaxed, at 0 K", "program": "dft", "known_error": "In our tests of r²SCAN on nine mostly stiff crystals without moments, the gap's dE/d ln V was on average 1.0 eV from the measured one and its dE/dP 7 meV per GPa, though a soft crystal's error per GPa can be many times that, and those tests say nothing of a magnet's slopes."}, "notes": ["The remaining notes are on the crystal's structure and ground state.", "The gap in r²SCAN is typically 20 to 30% too narrow, by our tests.", "r²SCAN can choose the wrong magnetic order, or give one to a crystal that really has none."], "caution": "Some of these results are doubtful; see the notes after them.", "structure": {"cell": {"a": 4.452, "c": 8.591}, "sites": [["Ba", "1a", 0, 0, 0], ["Ba", "1a", 0, 0, 0.4594], ["Gd", "1b", 0.5, 0.5, 0.1974], ["Gd", "1b", 0.5, 0.5, 0.6958], ["O", "1b", 0.5, 0.5, 0.9467], ["O", "2c", 0.5, 0, 0.2131], ["O", "2c", 0.5, 0, 0.6284]], "relaxed_in": "r²SCAN", "starting_structure": "a calculated one from the Alexandria database"}, "values": {"gap_slope_with_pressure_meV_per_GPa": -36.4, "gap_slope_with_log_volume_eV": 2.39, "least_direct_gap_slope_with_log_volume_eV": 2.39, "log_moment_slope_with_log_volume": 0.02, "hydrostatic_bulk_modulus_GPa": 65.7}, "ground_state": {"method": "r²SCAN", "program": "dft", "energy_above_hull_meV_per_atom": 105, "band_gap_eV": 2.72, "magnetic_order": "antiferromagnetic"}, "notes_on_the_results": {"notes": ["With 2% less and more volume (steps of 0.02 in ln V), and the shape and atoms relaxed, in the same magnetic order, the pressure changes by +1.39 and −1.24 GPa, which is a bulk modulus of 65.7 GPa. Each 1% of volume changes a by 0.17% and c by 0.66%.", "The r²SCAN gap changes by −50 meV when squeezed and by +45 meV when stretched, so dE/d ln V is 2.39 eV and dE/dP is −36.4 meV per GPa.", "The gap stays direct, so the least direct gap has nearly the same slope.", "The integral of the spin density's size, which is 1.57 μB per atom, changes by −0.04% when squeezed and by +0.04% when stretched, so d ln m/d ln V is 0.02.", "Its elastic constants didn't settle whether the structure is mechanically stable, and these results are for it with its symmetry kept.", "The remaining notes are on the crystal's structure and ground state.", "Another structure of this formula, one built by analogy in space group Pbam, lies 55 meV per atom below the crystal."]}, "run_times": {"this_property": ["r²SCAN relaxation in a fixed cell, 5 runs (18 atoms, 108 k-points, spin-polarised): from 23 s (4 steps) to 41 s (6 steps) on 16 vCPUs (AMD EPYC), summing to 2.6 min.", "r²SCAN single point with band energies, 3 runs (18 atoms, 108 k-points, bands at 15 k-points, spin-polarised): 12 to 19 s each on 16 vCPUs (AMD EPYC), summing to 49 s.", "Together these used 54 vCPU-minutes."]}}